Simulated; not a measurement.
{"formula": "NbV5Fe6", "space_group": "Cmmm", "property": "magnetic ground state among collinear orders", "method": {"name": "r²SCAN", "program": "dft", "known_error": "On metals of V to Ni other than oxides and halides in our tests, it told rightly whether a magnet has a net moment or is an antiferromagnet in 82 of 96, made strong magnets' net moments 14% too large on average, and gave moments to 13 of 22 that have no magnetic order. Its competing phases and elements may have used any of our builds. Put on one zero, their energies agreed within 0.13 meV per atom in nine of ten, but about one magnetic run in fifty ended in another state."}, "notes": ["The moments are spins alone, and a site's is that within a sphere whose radius is about 0.4 of its atom's shortest bond.", "A label such as V1 counts that element's sites, in the structure's order.", "The polarisation is averaged over about 0.1 eV.", "Moments that are too large can reverse the polarisation's sign, as they do in iron.", "r²SCAN puts the magnetic metals Cr, Fe and Co too low in energy beside many of their compounds, so one that has been made can seem unstable, most of all where that element is among its competing phases.", "In our tests r²SCAN made most magnetic metals' net moments too large, a few by over half. A weak moment can be several times too large, and even a large one may not be real."], "caution": "Some of these results are doubtful; see the notes after them.", "values": {"magnetic_order": "ferrimagnetic", "kind_of_order_is_decided_in_this_method": true, "net_moment_μB_per_formula_unit": 5.29, "magnetisation_T": 0.39, "site_moments_μB": {"Nb": -0.39, "V1": -1.31, "V2": -1.39, "V3": -1.3, "Fe1": 2.37, "Fe2": 2.44}, "spin_polarisation_at_fermi_level_percent": 38, "list_of_orders": [{"order": "the ground state's order (spins opposed in all of the Fe2–V3 pairs at 2.52 Å, all of the Fe1–V1 pairs at 2.53 Å, all of the Fe1–V3 pairs at 2.54 Å and none of the Fe1–Fe1 pairs at 2.85 Å)", "energy_meV_per_magnetic_atom": 0}, {"order": "spins opposed in all of the Fe2–V3 pairs at 2.52 Å, half of the Fe1–V1 pairs at 2.53 Å, half of the Fe1–V3 pairs at 2.54 Å and all of the Fe1–Fe1 pairs at 2.85 Å", "energy_meV_per_magnetic_atom": 42}, {"order": "spins opposed in 3/4 of the Fe2–V3 pairs at 2.52 Å, all of the Fe1–V1 pairs at 2.53 Å, all of the Fe1–V3 pairs at 2.54 Å and none of the Fe1–Fe1 pairs at 2.85 Å", "energy_meV_per_magnetic_atom": 48}]}, "structure": {"cell": {"a": 4.187, "b": 12.592, "c": 5.942}, "sites": [["Nb", "2a", 0, 0, 0], ["V", "2d", 0, 0, 0.5], ["V", "4i", 0, 0.3317, 0], ["V", "4j", 0, 0.3333, 0.5], ["Fe", "4l", 0, 0.5, 0.2601], ["Fe", "8n", 0, 0.1703, 0.2546]], "relaxed_in": "r²SCAN", "starting_structure": "a calculated one from the Alexandria database"}, "ground_state": {"method": "r²SCAN", "program": "dft", "energy_above_hull_meV_per_atom": 92}, "notes_on_the_results": {"notes": ["By their coarse meshes of k-points, the list's energies can be several meV off.", "Spins are opposed in all of the Fe2–V3 pairs at 2.52 Å and in all of the Fe1–V1 pairs at 2.53 Å.", "This is the lowest state found from 81 collinear starts. The list's distances and energies, per V or Fe atom, are from rougher runs with fewer k-points, on the structure relaxed from parallel spins. Some spins of a parallel start turned over by themselves, so there is no relaxed parallel state to compare with. The list leaves out further states, from +61 up."]}}